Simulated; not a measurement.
{"formula": "Ni(BF4)F", "space_group": "C2/c", "property": "lattice thermal conductivity", "of": {"temperature_K": 600}, "method": {"name": "the phonons' Boltzmann equation with three-phonon, four-phonon and isotope scattering but none by spins, and wave-like tunnelling between branches, on forces from r²SCAN+U", "program": "The DFT code, phono3py 4.13 and FourPhonon 1.3, with our own scripts for the force constants", "known_error": "In our tests near 300 K, some in PBEsol, crystals that were too anharmonic for this method or had imaginary modes came out at 0.3 to 4 times the measured value."}, "notes": ["The crystal is taken as perfectly ordered, and any mixing of its elements on one kind of site, as in a solid solution, would usually lower the conductivity, and greatly if their masses differ widely.", "The forces are those of the antiferromagnetic state that was calculated, at 0 K. Heat that the spins carry is left out, and so is their scattering of phonons. That scattering would lower the lattice's part, above all where the spins are disordered. In our test at 300 K, MnF₂, MnO and MnTe, and NiO and Fe₂O₃ with a U, came out at 0.7 to 1.4 times their measured conductivities, but Cr₂O₃ at 3.4 times.", "An element's sites are numbered in the order in which the structure lists them.", "Wavevectors q are in the reciprocal axes of the conventional cell.", "The remaining notes are on the crystal's structure and ground state.", "In our tests on five chlorides and bromides, the gap in r²SCAN with a U was up to 1.5 eV too narrow. We have tested no fluoride, whose gap may be several eV too narrow.", "r²SCAN+U can choose the wrong magnetic order, or give one to a crystal that really has none."], "caution": "Some of these results are doubtful; see the notes after them.", "values": {"conductivity_W_per_m_K": null}, "structure": {"cell": {"a": 7.348, "b": 7.046, "c": 7.194, "beta": 119.56}, "sites": [["Ni", "4a", 0, 0, 0], ["B", "4e", 0, 0.3945, 0.25], ["F", "4e", 0, 0.9109, 0.25], ["F", "8f", 0.0101, 0.2806, 0.4151], ["F", "8f", 0.177, 0.4895, 0.8315]], "relaxed_in": "r²SCAN+U (U = 2.4 eV on Ni)", "starting_structure": "a calculated one from the Alexandria database"}, "ground_state": {"method": "r²SCAN+U", "program": "dft", "energy_above_hull_meV_per_atom": 0, "magnetic_order": "antiferromagnetic"}, "notes_on_the_results": {"notes": ["The conductivity isn't settled, since at 600 K the calculated widths of its phonons are on average 34.1% of their frequencies, counting none as over 100%, and we trust this perturbation theory only up to 8%. Without four-phonon scattering, whose calculated rates are unsure once they are so high, the mean width would be 10.5%. The fitted force constants give no imaginary phonon.", "The solution itself came to 1.06 W/(m K), as a mean over directions. That and the figures below may be far off, and count as no values. In our tests, crystals that were too anharmonic mostly came out at 0.4 to 0.9 times their measured conductivities, but CuI at 4 times. The force constants were fitted to the forces in 100 randomly displaced supercells, with Born charges found by perturbation theory with PBEsol+U, on the crystal as relaxed in that, with a U of 6.2 eV on Ni.", "By direction, the solution came to 1.07 W/(m K) along a, 0.86 along b and 1.33 along c, and its principal values are 0.86, 0.98 and 1.33. The lowest lies along b.", "The heat capacity is 3.19 MJ/(m³ K). In displacements as large as classical thermal motion's, the cubic forces are 24% of the harmonic ones. The strongest bonds set that figure, which says little of a loosely held atom. Over all the modes, most of which carry little heat, the phonons' widths are on average 34.1% of their frequencies, and would be 10.5% without four-phonon scattering. Four-phonon collisions make 46% of the scattering of those that carry the heat.", "Half of the heat is carried by phonons below 281 cm⁻¹, and nine tenths below 536, in a spectrum that reaches 1163 and whose widest gap runs from 800 to 995. Half is carried by free paths of over 0.43 nm, in modes that hold 3.3% of the heat capacity. Half is carried by phonons that are faster than 2.6 km/s, and half by those that live longer than 0.17 ps. These medians follow whichever modes still carry the heat, so more scattering can raise them.", "By frequency, in steps of 200 cm⁻¹ from zero, the shares of the heat are 37, 51, 7, 0, 0 and 6%. By branch, counted from the lowest at each wavevector, the first 6 carry 6, 9, 3, 1, 1 and 1%, and the other 36 together 79%.", "These are the 8 modes with the largest shares of the heat on this mesh of 490 wavevectors, each with its number of equivalent wavevectors, its frequency, speed and lifetime, and their joint share: branch 2 at q = (0, 0, 1/7), ×2, 27 cm⁻¹, 5.2 km/s, 0.62 ps, 1.4%; branch 1 at q = (1/5, 0, −1/7), ×2, 20 cm⁻¹, 2.3 km/s, 2.2 ps, 1.2%; branch 3 at q = (0, 0, 1/7), ×2, 43 cm⁻¹, 5.7 km/s, 0.43 ps, 1.2%; branch 2 at q = (0, 1/7, 1/7), ×4, 29 cm⁻¹, 5.0 km/s, 0.30 ps, 1.1%; branch 2 at q = (1/5, 0, −1/7), ×2, 38 cm⁻¹, 4.2 km/s, 0.56 ps, 1.1%; branch 2 at q = (1/5, 0, 0), ×2, 22 cm⁻¹, 2.1 km/s, 1.9 ps, 0.9%; branch 1 at q = (0, 2/7, 1/7), ×4, 35 cm⁻¹, 4.3 km/s, 0.39 ps, 0.9%; branch 2 at q = (0, 1/7, 0), ×2, 16 cm⁻¹, 2.3 km/s, 2.1 ps, 0.8%. The modes nearest Γ also stand for the longer waves that the mesh misses, so their shares, and those of the lowest frequencies, depend on the mesh. The four-phonon rates are sampled at random, so the lifetime and share of a mode that is scattered mostly that way can be far off.", "It would be 48% higher without four-phonon scattering, the same with one isotope of each element, and 1% lower by relaxation times, which treat every collision as resisting the flow. Tunnelling between modes gives 80% of it, or 0.84 W/(m K), which is left out of the shares of the heat above. In grains of 100 nm, whose walls scatter every phonon, it is 1.05 W/(m K), or 99% as much. That includes 0.84 W/(m K) of tunnelling, which was calculated again with the walls' scattering added to the modes' widths. Of the heat in those grains, tunnelling aside, half is carried below 281 cm⁻¹ and nine tenths below 536, and the lowest three branches carry 18%. With tunnelling, the conductivity within such a grain is 1.06 W/(m K) along a, 0.86 along b and 1.33 along c. Tunnelling isn't calculated again for the mean values without four-phonon scattering and with one isotope of each element, but is held at 0.84 W/(m K).", "By the fitted force constants, the lowest optical mode at Γ is 53 cm⁻¹, with 96% of its kinetic energy on F (56% on F2 and 31% on F3); and the lowest mode of the waves that double the cell, at q = (1/2, 1/2, 0), is 21 cm⁻¹, with 100% of its kinetic energy on F (43% on F3 and 41% on F2). Under 40 cm⁻¹ the fit can be off by tens of cm⁻¹, and can hide a weak instability. A mode can be low because its atoms are heavy, so these shares needn't show which atom is held most loosely.", "At 600 K its phonons are strongly damped. Heat then also shifts their frequencies, which is left out, and can change the value by a third or more. The widths and the four-phonon share may be too high, and the conductivity too low, since the crystal has stiff bonds, with phonons up to 1163 cm⁻¹, and where such bonds swing, as in a molecular ion, this method can overstate four-phonon scattering.", "In its harmonic spectrum, by frozen waves, a mode at Γ or on the zone's boundary is too soft, beside the calculation's noise, to be sure of its frequency or that it's real."]}, "run_times": {"this_property": ["Drawing of randomly displaced supercells: 2 s on 4 vCPUs (AMD EPYC).", "r²SCAN+U single point, 104 runs (spin-polarised): from 10 s (42 atoms, 2×2×2 k-mesh) to 45 s (70 atoms, 12 k-points) on 16 vCPUs (AMD EPYC), summing to 34 min.", "PBEsol+U single point (14 atoms, 60 k-points, spin-polarised): 12 s on 4 vCPUs (AMD EPYC).", "PBEsol+U single point (14 atoms, 243 k-points, spin-polarised): 18 s on 16 vCPUs (AMD EPYC).", "PBEsol+U relaxation (14 atoms, 60 k-points, spin-polarised, 7 steps): 12 s on 16 vCPUs (AMD EPYC).", "PBEsol+U single point with band energies, 2 runs (14 atoms, 243 k-points, spin-polarised): 17 s (bands at 187 k-points) and 18 s (bands at 33 k-points) on 16 vCPUs (AMD EPYC).", "PBEsol+U DFPT permittivity and Born charges with their ground state (14 atoms, 60 k-points, further k-points of its own for the field's response, spin-polarised): 41 s on 16 vCPUs (AMD EPYC).", "phono3py and FourPhonon, phonon Boltzmann transport with three-phonon scattering and randomly sampled four-phonon processes, after a fit of force constants to given forces (14 atoms, 490 three-phonon q-points): 6.4 min on 16 vCPUs (AMD EPYC).", "Together these used 11 vCPU-hours."]}}